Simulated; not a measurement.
{"material": "amorphous SiO₂/largely crystalline HfO₂ with an oxide layer of 75% Yb and 25% Mg", "family": "dipole layers between amorphous silica and largely crystalline hafnia", "design": {"dopant": "Mg", "codopant": "Yb", "share": 75}, "added_cations_1e14_per_cm2": {"Mg": 1.81, "Yb": 5.44}, "method": "Learned potentials made this structure. NEP89 quenched the two films, and PET-MAD relaxed them, and then, with every mass set to 25 u, melted the middle of the stack at 5000 K, held it at 3200 K for 4.5 ps, cooled it to 1400 K in 9 ps and then to 100 K, and relaxed it. r²SCAN in VASP at 420 eV (PAW, Γ point, dipole correction) then relaxed it for up to 12 steps, towards 0.12 eV/Å. Atoms tagged 0 stayed where the potentials put them, and those tagged 2 moved as one body. A threshold shift is the vacuum step of a blank, which is the same stack with a layer of HfO₂, less this stack's. The learned potential is poor for open 4f shells, so it melted Lu in place of Yb, and only the DFT relaxation tells the two apart. There Yb is trivalent, with its 4f electrons held in the core, so their levels are left out of the gap. Our DFT code has no PAW file of Eu, Gd or Yb with 4f in the core, so VASP calculated these cells. The undoped ones are our DFT code's.", "check_against_measurements": "This method missed its check: for six elements, differences between mean shifts were 0.32 V off, where 0.25 was allowed and predicting no change gives 0.44. That supports a large change's direction, and not its size. The other quantities are unchecked. No measured shift was compared for Yb.", "limits": "There is no silicon channel, gate metal or fixed charge, and the layer was put at the interface by hand. The potentials have no explicit long-range electrostatics. PET-MAD's energies favour large dipoles more than r²SCAN's do, so it probably exaggerates differences between layers. The slab's free faces can set its gap. The melt's height is fixed by an assumed volume for each oxide, which the added thickness mostly repeats.", "note": "This is one small glass. Its step scatters from glass to glass by 0.6 to 1.2 V, depending on the layer, so only the mean of many is a prediction. A state's shares are of its weight inside VASP's PAW spheres, and another division would give other shares.", "zero_of_the_shifts": "The blank only adds HfO₂ to HfO₂, which should shift nothing, yet its vacuum step lies 0.26 ± 0.05 V from that of the stack with no layer, for an unknown cause. So the zero of these shifts is unsure by about that much, and those from the blank were mostly more negative than the measured ones.", "threshold_shift_of_all_cells_V": {"mean": -0.277, "standard_error": 0.067, "cells": 126, "mean_from_the_stack_with_no_layer": -0.003}, "r2SCAN": {"vacuum_step_hafnia_less_silica_eV": -1.475, "slab_gap_eV": 3.956, "highest_filled_state_shares": {"Si": 0.0, "O": 0.92, "Hf": 0.05, "Yb": 0.03, "Mg": 0.0}, "lowest_empty_state_shares": {"Si": 0.0, "O": 0.15, "Hf": 0.83, "Yb": 0.02, "Mg": 0.0}, "threshold_shift_V": -0.131, "largest_force_left_eV_per_angstrom": 0.311, "dopants": {"Mg": {"effective_coordination_number": 4.29, "oxygen_bond_angstrom": 2.017, "share_of_its_oxygens_on_Si": 0.44, "share_of_its_oxygens_on_Hf": 0.56}, "Yb": {"effective_coordination_number": 5.32, "oxygen_bond_angstrom": 2.201, "share_of_its_oxygens_on_Si": 0.46, "share_of_its_oxygens_on_Hf": 0.57}}, "Si_O_Si_bridges": 43, "oxygens_on_one_Si": 11, "O_O_bonds": 0}, "structure_from_the_learned_potentials": {"cell_angstrom": [10.5, 10.5, 29.0], "elements": "Si Si O O Si O O Si O Si Si Si O O O O Si Si O O O O Si O O O O O Si O Si O O O O O Si O Si O Si O O O O O O O O O Si O Si Si Si Si O Si O O O O O Si Si O O O O O O Si O Hf O Hf O O O O O O O O O Hf O Hf Hf O O O O O O Hf Hf O Hf Hf O O O O O O Hf Hf O Hf Hf Hf O O Hf O Hf O O Hf O Hf O O Hf Hf O Hf O O O O O O Hf O O O O Hf O Hf O O O O O O O O O O Yb Yb O O O Yb Yb Mg Yb Yb Mg", "tags": "0110000100011010001011010101101001010110101110000001011100011110110101012221211111212112122112121111211222211121222122222222121122211122112211111111111111111111111", "positions_angstrom": [[4.136, 7.156, 6.457], [7.89, 9.122, 12.707], [6.843, 3.619, 10.853], [8.192, 3.64, 8.775], [0.783, 10.255, 6.109], [3.46, 0.611, 9.141], [5.888, 6.121, 8.675], [3.15, 5.293, 12.42], [10.328, 5.417, 8.054], [1.398, 2.364, 6.602], [1.23, 7.497, 6.028], [9.806, 5.533, 14.018], [8.758, 2.135, 11.191], [1.045, 3.868, 6.178], [2.218, 3.394, 9.616], [9.166, 0.664, 8.974], [3.33, 0.616, 7.533], [4.938, 7.411, 9.072], [4.15, 5.24, 13.696], [4.761, 0.127, 6.994], [2.254, 3.904, 12.491], [8.259, 7.63, 12.149], [5.347, 4.935, 7.653], [3.336, 0.44, 11.879], [4.253, 4.158, 8.562], [8.35, 4.744, 14.176], [7.31, 9.97, 7.21], [1.56, 6.6, 9.842], [8.262, 0.768, 10.414], [4.71, 5.647, 6.338], [8.474, 3.673, 10.357], [0.608, 2.029, 7.983], [0.932, 1.259, 5.473], [1.199, 1.202, 10.51], [3.703, 7.352, 8.015], [3.924, 5.049, 10.997], [5.804, 9.42, 7.278], [4.44, 2.575, 10.763], [9.202, 6.591, 11.36], [8.168, 1.87, 6.828], [0.893, 2.511, 9.523], [9.794, 10.191, 6.705], [9.982, 0.284, 15.943], [6.646, 1.07, 10.282], [2.492, 6.787, 12.228], [0.265, 6.257, 5.584], [1.03, 7.616, 7.657], [5.348, 8.243, 6.21], [2.071, 10.156, 7.127], [5.714, 8.797, 8.782], [7.937, 3.423, 7.202], [10.328, 3.488, 10.264], [8.584, 0.428, 7.452], [2.582, 0.165, 10.517], [3.701, 3.82, 9.996], [2.55, 7.53, 10.749], [6.418, 3.913, 7.025], [10.377, 4.962, 6.491], [2.784, 7.264, 5.6], [4.17, 7.543, 10.468], [2.078, 9.093, 10.531], [8.604, 5.168, 10.97], [5.852, 2.156, 12.808], [0.256, 6.779, 8.822], [6.006, 2.304, 11.17], [8.412, 10.055, 11.449], [2.973, 2.084, 6.904], [9.65, 7.273, 9.917], [0.846, 8.879, 5.258], [10.237, 6.127, 12.561], [8.918, 4.305, 6.247], [8.903, 0.613, 14.828], [3.532, 0.257, 23.678], [10.152, 7.255, 22.215], [6.018, 2.005, 21.915], [1.605, 3.091, 15.384], [6.016, 5.504, 21.922], [9.537, 7.219, 20.088], [3.593, 3.006, 15.138], [7.473, 3.745, 19.972], [0.855, 2.542, 17.137], [7.418, 1.048, 15.416], [0.767, 9.003, 21.922], [9.135, 1.907, 13.855], [0.764, 5.506, 21.928], [4.237, 4.973, 15.704], [9.712, 5.25, 17.776], [2.239, 2.006, 23.307], [3.262, 9.197, 19.639], [8.78, 3.754, 23.683], [8.741, 2.01, 21.719], [7.472, 0.377, 19.286], [3.888, 6.975, 15.882], [3.494, 2.012, 21.723], [4.637, 0.222, 20.136], [10.152, 3.755, 22.212], [3.668, 1.93, 19.527], [5.009, 2.11, 18.012], [2.324, 7.414, 17.152], [8.593, 2.003, 19.595], [6.017, 9.004, 21.92], [4.365, 7.24, 20.08], [2.4, 3.579, 19.445], [3.492, 9.003, 21.726], [3.53, 3.754, 23.681], [8.738, 5.504, 21.726], [2.238, 5.504, 23.312], [8.604, 9.041, 19.499], [1.527, 1.779, 13.856], [8.726, 5.427, 19.571], [2.238, 9.003, 23.31], [0.917, 4.236, 18.232], [8.781, 0.257, 23.673], [8.779, 7.255, 23.685], [7.487, 9.003, 23.308], [2.169, 4.859, 16.399], [10.155, 0.255, 22.206], [6.339, 3.754, 23.733], [3.489, 5.504, 21.725], [7.489, 2.006, 23.303], [3.529, 7.254, 23.68], [4.905, 0.255, 22.208], [6.342, 0.257, 23.733], [1.089, 3.753, 23.739], [3.562, 5.41, 19.633], [7.487, 5.503, 23.31], [6.595, 6.946, 15.912], [6.188, 3.809, 18.357], [1.092, 0.256, 23.733], [1.089, 7.257, 23.742], [6.339, 7.255, 23.735], [6.196, 4.091, 16.006], [5.898, 9.296, 16.613], [10.077, 3.761, 19.896], [4.901, 3.754, 22.208], [8.741, 9.001, 21.725], [9.97, 0.367, 19.865], [9.342, 8.961, 17.706], [0.767, 2.007, 21.92], [4.902, 7.253, 22.209], [4.648, 5.336, 17.881], [5.734, 7.54, 17.665], [7.761, 2.545, 17.801], [4.848, 3.791, 20.054], [8.872, 9.62, 14.01], [1.234, 8.696, 16.25], [3.892, 8.457, 17.916], [6.421, 9.14, 13.271], [1.556, 8.601, 18.884], [9.698, 6.672, 15.164], [0.31, 4.253, 14.272], [1.906, 6.018, 18.686], [0.206, 2.734, 12.539], [7.161, 2.921, 14.331], [2.431, 0.541, 18.867], [7.172, 5.678, 18.261], [6.894, 8.199, 19.077], [6.513, 0.642, 17.383], [8.063, 5.569, 16.244], [9.86, 8.625, 15.716], [3.552, 2.153, 13.02], [0.628, 10.283, 17.808], [5.718, 8.396, 14.876]]}, "structure_after_r2SCAN": {"cell_angstrom": [10.5, 10.5, 29.0], "elements": "Si Si O O Si O O Si O Si Si Si O O O O Si Si O O O O Si O O O O O Si O Si O O O O O Si O Si O Si O O O O O O O O O Si O Si Si Si Si O Si O O O O O Si Si O O O O O O Si O Hf O Hf O O O O O O O O O Hf O Hf Hf O O O O O O Hf Hf O Hf Hf O O O O O O Hf Hf O Hf Hf Hf O O Hf O Hf O O Hf O Hf O O Hf Hf O Hf O O O O O O Hf O O O O Hf O Hf O O O O O O O O O O Yb Yb O O O Yb Yb Mg Yb Yb Mg", "tags": "0110000100011010001011010101101001010110101110000001011100011110110101012221211111212112122112121111211222211121222122222222121122211122112211111111111111111111111", "positions_angstrom": [[4.136, 7.156, 6.457], [7.772, 9.064, 12.618], [6.867, 3.645, 10.894], [8.192, 3.64, 8.775], [0.783, 10.255, 6.109], [3.46, 0.611, 9.141], [5.888, 6.121, 8.675], [3.381, 5.406, 12.383], [10.328, 5.417, 8.054], [1.398, 2.364, 6.602], [1.23, 7.497, 6.028], [9.825, 5.559, 13.745], [8.723, 2.111, 11.155], [1.045, 3.868, 6.178], [2.191, 3.408, 9.652], [9.166, 0.664, 8.974], [3.33, 0.616, 7.533], [4.938, 7.411, 9.072], [4.624, 5.43, 13.416], [4.761, 0.127, 6.994], [2.535, 4.028, 12.676], [8.089, 7.596, 11.991], [5.347, 4.935, 7.653], [3.374, 0.424, 11.843], [4.253, 4.158, 8.562], [8.386, 4.739, 13.887], [7.31, 9.97, 7.21], [1.526, 6.614, 9.879], [8.213, 0.766, 10.359], [4.71, 5.647, 6.338], [8.483, 3.674, 10.347], [0.608, 2.029, 7.983], [0.932, 1.259, 5.473], [1.207, 1.197, 10.513], [3.703, 7.352, 8.015], [3.911, 5.14, 10.868], [5.804, 9.42, 7.278], [4.438, 2.632, 10.767], [9.137, 6.656, 11.219], [8.168, 1.87, 6.828], [0.888, 2.498, 9.522], [9.794, 10.191, 6.705], [10.037, 0.21, 15.738], [6.622, 1.134, 10.118], [2.567, 6.83, 12.251], [0.265, 6.257, 5.584], [1.03, 7.616, 7.657], [5.348, 8.243, 6.21], [2.071, 10.156, 7.127], [5.714, 8.797, 8.782], [7.937, 3.423, 7.202], [10.315, 3.449, 10.276], [8.584, 0.428, 7.452], [2.586, 0.151, 10.507], [3.678, 3.847, 9.979], [2.541, 7.55, 10.763], [6.418, 3.913, 7.025], [10.377, 4.962, 6.491], [2.784, 7.264, 5.6], [4.158, 7.607, 10.454], [2.038, 9.101, 10.531], [8.642, 5.195, 10.858], [5.913, 2.02, 12.699], [0.256, 6.779, 8.822], [6.015, 2.312, 11.088], [8.252, 10.037, 11.375], [2.973, 2.084, 6.904], [9.595, 7.352, 9.8], [0.846, 8.879, 5.258], [10.247, 6.321, 12.374], [8.918, 4.305, 6.247], [8.932, 0.511, 14.649], [3.739, 0.142, 23.3], [10.358, 7.139, 21.837], [6.225, 1.89, 21.537], [1.883, 3.473, 15.056], [6.222, 5.389, 21.544], [9.805, 7.086, 19.754], [3.874, 3.263, 14.963], [7.669, 3.609, 19.602], [1.1, 2.759, 16.717], [7.44, 0.934, 15.186], [0.973, 8.888, 21.544], [9.197, 1.811, 13.698], [0.971, 5.39, 21.55], [4.642, 5.206, 15.406], [9.793, 5.166, 17.479], [2.446, 1.89, 22.929], [3.388, 9.102, 19.266], [8.987, 3.638, 23.305], [8.948, 1.895, 21.341], [7.686, 0.22, 19.034], [3.937, 7.13, 15.393], [3.701, 1.897, 21.345], [4.799, 0.108, 19.759], [10.358, 3.64, 21.834], [3.83, 1.822, 19.164], [5.181, 1.979, 17.685], [2.438, 7.281, 16.747], [8.786, 1.864, 19.254], [6.223, 8.889, 21.542], [4.672, 7.087, 19.685], [2.583, 3.476, 19.08], [3.699, 8.888, 21.348], [3.736, 3.639, 23.303], [8.945, 5.389, 21.348], [2.444, 5.388, 22.934], [8.86, 8.91, 19.199], [1.684, 1.878, 13.79], [8.841, 5.36, 19.257], [2.444, 8.888, 22.932], [1.034, 4.24, 17.999], [8.987, 0.142, 23.295], [8.986, 7.14, 23.307], [7.693, 8.888, 22.93], [2.28, 5.244, 16.008], [10.361, 0.14, 21.828], [6.546, 3.638, 23.355], [3.696, 5.389, 21.347], [7.695, 1.89, 22.925], [3.736, 7.139, 23.302], [5.111, 0.14, 21.83], [6.548, 0.142, 23.355], [1.296, 3.638, 23.361], [3.73, 5.275, 19.286], [7.693, 5.388, 22.932], [6.376, 6.589, 15.711], [6.372, 3.649, 18.008], [1.298, 0.141, 23.355], [1.296, 7.142, 23.364], [6.545, 7.14, 23.357], [6.487, 3.967, 15.813], [6.201, 9.025, 16.539], [10.253, 3.687, 19.58], [5.108, 3.639, 21.83], [8.947, 8.886, 21.347], [10.193, 0.258, 19.516], [9.497, 8.813, 17.386], [0.973, 1.891, 21.542], [5.108, 7.137, 21.831], [4.777, 5.263, 17.546], [5.899, 7.377, 17.663], [7.915, 2.337, 17.499], [5.03, 3.667, 19.691], [8.872, 9.53, 13.834], [1.357, 8.626, 15.914], [4.03, 8.269, 17.618], [6.338, 9.067, 13.259], [1.687, 8.515, 18.546], [9.699, 6.644, 14.946], [0.32, 4.283, 13.954], [2.079, 5.947, 18.438], [0.253, 2.598, 12.484], [7.27, 2.856, 14.118], [2.616, 0.436, 18.468], [7.265, 5.576, 17.998], [7.196, 7.955, 18.977], [6.655, 0.465, 17.169], [8.137, 5.512, 15.984], [9.975, 8.559, 15.422], [3.677, 2.124, 12.967], [0.807, 10.158, 17.455], [5.575, 8.205, 14.795]]}, "run_times": ["melt and quench of 2 cells with the learned potential PET-MAD, 64 runs (163 atoms): 2,110 to 5,695 s each on 4 vCPUs (AMD EPYC, Intel Xeon).", "r²SCAN relaxation in VASP, 128 runs (163 atoms): 940 to 15,876 s each on 16 vCPUs (AMD EPYC, Intel Xeon).", "HSE06 single point in VASP, 4 runs (163 atoms): 1,570 to 2,206 s each on 16 vCPUs (AMD EPYC)."]}